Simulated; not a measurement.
{"formula": "Lu2Te5O13", "space_group": "P-1", "property": "band gap", "method": {"name": "HSE06, without phonons or spin–orbit coupling, but for the values that name the coupling", "program": "dft", "known_error": "In our tests on crystals other than halides to which it gave 4 to 6 eV, HSE06 missed 14 measured band gaps by 0.4 eV on average, nearly always too narrow, and 28 edges of absorption by as much, either way."}, "notes": ["HSE06's band edges were sought on its k-mesh, at points where the ground state's bands lie at or near their edges, and where its own levels pointed to a narrower gap. So a place that symmetry doesn't fix is usually taken from those bands, and is only rough.", "The change that spin–orbit coupling makes to the gap is from HSE06 made self-consistent with it.", "Coordinates of k are in the reciprocal axes of the conventional cell."], "structure": {"cell": {"a": 6.829, "b": 8.556, "c": 10.418, "alpha": 88.34, "beta": 86.54, "gamma": 74.73}, "sites": [["Lu", "2i", 0.0001, 0.2603, 0.2614], ["Lu", "2i", 0.449, 0.47, 0.3193], ["Te", "2i", 0.1277, 0.3493, 0.6038], ["Te", "2i", 0.1579, 0.8042, 0.1354], ["Te", "2i", 0.2717, 0.3964, 0.9809], ["Te", "2i", 0.2913, 0.8802, 0.4706], ["Te", "2i", 0.4371, 0.9054, 0.8025], ["O", "2i", 0.0403, 0.3517, 0.0648], ["O", "2i", 0.0569, 0.821, 0.5363], ["O", "2i", 0.0631, 0.2694, 0.78], ["O", "2i", 0.0636, 0.0168, 0.193], ["O", "2i", 0.1286, 0.4931, 0.3989], ["O", "2i", 0.2325, 0.5012, 0.6837], ["O", "2i", 0.3135, 0.7354, 0.7905], ["O", "2i", 0.3266, 0.2255, 0.2788], ["O", "2i", 0.3375, 0.7374, 0.2685], ["O", "2i", 0.3362, 0.5129, 0.1156], ["O", "2i", 0.3446, 0.985, 0.6226], ["O", "2i", 0.4577, 0.1916, 0.0177], ["O", "2i", 0.4683, 0.6716, 0.4986]], "relaxed_in": "r²SCAN+rVV10", "starting_structure": "a measured one from the Crystallography Open Database"}, "values": {"band_gap_eV": 4.16, "gap_type": "indirect", "valence_top_at": "zone-boundary point k = (0.5, 0, 0)", "conduction_bottom_at": "zone-boundary point k = (0, 0.5, 0.5)", "least_direct_gap_eV": 4.31, "least_direct_gap_at": "near k = (0.48, 0.07, −0.07)", "band_gap_with_spin_orbit_eV": 4.12, "least_direct_gap_with_spin_orbit_eV": 4.25}, "ground_state": {"method": "r²SCAN+rVV10", "program": "dft", "energy_above_hull_meV_per_atom": 1, "band_gap_eV": 3.33, "band_gap_with_spin_orbit_eV": 3.28, "magnetic_order": "none"}, "run_times": {"this_property": ["HSE06 single point with band energies, 2 runs (40 atoms): 57 s (8 k-points, bands at 3 k-points) and 77 s (12 k-points, bands at 9 k-points) on 16 vCPUs (AMD EPYC).", "HSE06+SOC single point with band energies (40 atoms, 8 k-points, bands at 3 k-points): 3.6 min on 32 vCPUs (AMD EPYC).", "Together these used 2.5 vCPU-hours."]}}